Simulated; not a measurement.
{"formula": "Al10Si2O19", "space_group": "Cmc2_1", "property": "electric field gradients and quadrupole couplings", "method": {"name": "r²SCAN", "program": "dft", "known_error": "In our tests on 74 crystals, 83 quadrupole couplings of various elements lay typically 10% from the measured ones, and within 25% four times in five, though small ones can be far off."}, "notes": ["The gradients are for atoms at rest. Vzz is the tensor's principal value of largest size. A coupling is the size of eQVzz/h, for the isotope's tabulated quadrupole moment Q (Stone, IAEA, INDC(NDS)-0833, 2021). A site's number counts its element's sites in the structure's order.", "The remaining notes are on the crystal's structure and ground state.", "The gap in r²SCAN is typically 20 to 30% too narrow, by our tests."], "caution": "Some of these results are doubtful; see the notes after them.", "values": {"sites": {"Al1": {"Vzz_1e21_V_per_m2": 4.4, "asymmetry": 0.15, "Vzz_axis": "at 87° to its shortest bond (to O)", "isotope": "27Al", "quadrupole_coupling_size_MHz": 15.6, "highest_NQR_line_MHz": 4.65}, "Al2": {"Vzz_1e21_V_per_m2": 2.74, "asymmetry": 0.48, "Vzz_axis": "at 81° to its shortest bond (to O)", "isotope": "27Al", "quadrupole_coupling_size_MHz": 9.7, "highest_NQR_line_MHz": 2.8}, "Al3": {"Vzz_1e21_V_per_m2": 1.14, "asymmetry": 0.07, "Vzz_axis": "at 70° to its shortest bond (to O)", "isotope": "27Al", "quadrupole_coupling_size_MHz": 4.05, "highest_NQR_line_MHz": 1.21}, "Al4": {"Vzz_1e21_V_per_m2": -2.85, "asymmetry": 0.79, "Vzz_axis": "towards a neighbouring O", "isotope": "27Al", "quadrupole_coupling_size_MHz": 10.1, "highest_NQR_line_MHz": 2.77}, "Al5": {"Vzz_1e21_V_per_m2": 3.47, "asymmetry": 0.2, "Vzz_axis": "at 86° to its shortest bond (to O)", "isotope": "27Al", "quadrupole_coupling_size_MHz": 12.3, "highest_NQR_line_MHz": 3.66}, "Al6": {"Vzz_1e21_V_per_m2": -1.97, "asymmetry": 0.79, "Vzz_axis": "at 20° to its shortest bond (to O)", "isotope": "27Al", "quadrupole_coupling_size_MHz": 6.99, "highest_NQR_line_MHz": 1.91}, "Al7": {"Vzz_1e21_V_per_m2": 1.27, "asymmetry": 0.28, "Vzz_axis": "at 89° to its shortest bond (to O)", "isotope": "27Al", "quadrupole_coupling_size_MHz": 4.49, "highest_NQR_line_MHz": 1.33}, "Al8": {"Vzz_1e21_V_per_m2": -1.02, "asymmetry": 0.7, "Vzz_axis": "at 19° to its shortest bond (to O)", "isotope": "27Al", "quadrupole_coupling_size_MHz": 3.63, "highest_NQR_line_MHz": 1.01}, "Si1": {"Vzz_1e21_V_per_m2": -2.17, "asymmetry": 0.04}, "Si2": {"Vzz_1e21_V_per_m2": -1.36, "asymmetry": 0.68}, "O1": {"Vzz_1e21_V_per_m2": -4.7, "asymmetry": 0.26, "isotope": "17O", "quadrupole_coupling_size_MHz": 2.91, "highest_NQR_line_MHz": 0.862}, "O2": {"Vzz_1e21_V_per_m2": -8.04, "asymmetry": 0.69, "isotope": "17O", "quadrupole_coupling_size_MHz": 4.98, "highest_NQR_line_MHz": 1.39}, "O3": {"Vzz_1e21_V_per_m2": 5.44, "asymmetry": 0.84, "isotope": "17O", "quadrupole_coupling_size_MHz": 3.37, "highest_NQR_line_MHz": 0.915}, "O4": {"Vzz_1e21_V_per_m2": -4.83, "asymmetry": 0.34, "isotope": "17O", "quadrupole_coupling_size_MHz": 2.99, "highest_NQR_line_MHz": 0.877}, "O5": {"Vzz_1e21_V_per_m2": 0.51, "asymmetry": 0.1, "isotope": "17O", "quadrupole_coupling_size_MHz": 0.316, "highest_NQR_line_MHz": 0.095}, "O6": {"Vzz_1e21_V_per_m2": -5.71, "asymmetry": 0.98, "isotope": "17O", "quadrupole_coupling_size_MHz": 3.53, "highest_NQR_line_MHz": 0.937}, "O7": {"Vzz_1e21_V_per_m2": -5.64, "asymmetry": 0.78, "isotope": "17O", "quadrupole_coupling_size_MHz": 3.49, "highest_NQR_line_MHz": 0.958}, "O8": {"Vzz_1e21_V_per_m2": 1.43, "asymmetry": 0.26, "isotope": "17O", "quadrupole_coupling_size_MHz": 0.885, "highest_NQR_line_MHz": 0.262}, "O9": {"Vzz_1e21_V_per_m2": -4.78, "asymmetry": 0.27, "isotope": "17O", "quadrupole_coupling_size_MHz": 2.96, "highest_NQR_line_MHz": 0.875}, "O10": {"Vzz_1e21_V_per_m2": 4.28, "asymmetry": 0.73, "isotope": "17O", "quadrupole_coupling_size_MHz": 2.65, "highest_NQR_line_MHz": 0.733}, "O11": {"Vzz_1e21_V_per_m2": -5.28, "asymmetry": 0.09, "isotope": "17O", "quadrupole_coupling_size_MHz": 3.27, "highest_NQR_line_MHz": 0.979}, "O12": {"Vzz_1e21_V_per_m2": -6.48, "asymmetry": 0.89, "isotope": "17O", "quadrupole_coupling_size_MHz": 4.01, "highest_NQR_line_MHz": 1.08}, "O13": {"Vzz_1e21_V_per_m2": 6.93, "asymmetry": 0.3, "isotope": "17O", "quadrupole_coupling_size_MHz": 4.29, "highest_NQR_line_MHz": 1.26}, "O14": {"Vzz_1e21_V_per_m2": -4.83, "asymmetry": 0.18, "isotope": "17O", "quadrupole_coupling_size_MHz": 2.99, "highest_NQR_line_MHz": 0.892}, "O15": {"Vzz_1e21_V_per_m2": -4.8, "asymmetry": 0.22, "isotope": "17O", "quadrupole_coupling_size_MHz": 2.97, "highest_NQR_line_MHz": 0.883}}}, "structure": {"cell": {"a": 5.865, "b": 29.972, "c": 7.607}, "sites": [["Al", "4a", 0, 0.0248, 0.0012], ["Al", "4a", 0, 0.1016, 0.3426], ["Al", "4a", 0, 0.2816, 0], ["Al", "4a", 0, 0.3553, 0.3689], ["Al", "4a", 0, 0.3976, 0.849], ["Al", "4a", 0, 0.4697, 0.5187], ["Al", "8b", 0.2427, 0.4408, 0.1726], ["Al", "8b", 0.2455, 0.1896, 0.1862], ["Si", "4a", 0, 0.1195, 0.9625], ["Si", "4a", 0, 0.258, 0.3623], ["O", "4a", 0, 0.0256, 0.607], ["O", "4a", 0, 0.08, 0.1179], ["O", "4a", 0, 0.0989, 0.7688], ["O", "4a", 0, 0.1576, 0.276], ["O", "4a", 0, 0.229, 0.1229], ["O", "4a", 0, 0.2841, 0.5594], ["O", "4a", 0, 0.3044, 0.2302], ["O", "4a", 0, 0.3353, 0.8201], ["O", "4a", 0, 0.4021, 0.2447], ["O", "4a", 0, 0.4221, 0.6476], ["O", "4a", 0, 0.476, 0.1003], ["O", "8b", 0.2318, 0.151, 0.9864], ["O", "8b", 0.2437, 0.2302, 0.3797], ["O", "8b", 0.2453, 0.0912, 0.4591], ["O", "8b", 0.2473, 0.4682, 0.3903]], "relaxed_in": "r²SCAN", "starting_structure": "a calculated one from the Materials Project"}, "ground_state": {"method": "r²SCAN", "program": "dft", "energy_above_hull_meV_per_atom": 81, "magnetic_order": "none"}, "notes_on_the_results": {"notes": ["By Löwdin's projections, Al1's p orbital along the axis of Vzz holds 0.36 electrons, and the two across it 0.39 each on average; Al4's p orbital along the axis of Vzz holds 0.38 electrons, and the two across it 0.37 each on average; Al5's p orbital along the axis of Vzz holds 0.37 electrons, and the two across it 0.39 each on average. These counts move charge from anions to cations, so they compare only between sites with like neighbours, and to about 0.03 electron. In our tests an imbalance of under 0.2 electron followed the gradient poorly.", "Where the asymmetry is near 1, Vzz's sign and axis say little.", "The remaining notes are on the crystal's structure and ground state.", "Another structure of this formula, one from the Materials Project in space group Pm, lies 7 meV per atom below the crystal."]}, "run_times": {"this_property": ["r²SCAN single point with electric field gradients (62 atoms, 60 k-points): 30 s on 16 vCPUs (AMD EPYC).", "r²SCAN single point (62 atoms, 60 k-points): 41 s on 16 vCPUs (AMD EPYC).", "Together these used 19 vCPU-minutes."]}}